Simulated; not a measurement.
{"fragment": "H", "formula": "H", "covered_by": "CH3*, 8 in the cell, or 6.5 a nm²", "face": "tetragonal MoSi₂(112)", "about": "Part of a network of reactions for the thermal atomic layer deposition of MoSi2 on itself. The slab was cut from the crystal at rev-vdW-DF2's lattice (a = 3.215, c = 7.867 Å), and is 8.3 Å thick, with its lowest 57% of atoms held and Si outermost. In rev-vdW-DF2 it had the lowest surface energy of 19 endings of 9 low-index faces that aren't polar, each in its smallest cell, at chemical potentials midway between those of the film's equilibria with its two neighbouring solids. In rev-vdW-DF2's tests of this slab with Cl, CO and an adatom, a finer k-mesh than the energies' moved an energy of adsorption by up to 0.02 eV (1.8%), a wider cell (where the site was the same) by 0.03 eV (2.3%), and more held layers by 0.09 eV (7.4%), where the percentages are of those energies' mean size. Its outer atoms shift off their symmetric places, in patterns that lie within 0.02 eV a cell of one another. The film is taken to be this form of the crystal, though it may grow in another, or be amorphous.", "method": "Plane-wave PAW DFT in our DFT code. rev-vdW-DF2 made the structures and vibrations, from starts that learned potentials proposed, and r²SCAN+rVV10, optB88-vdW and RPBE are single points on those structures. optB88-vdW is close kin to rev-vdW-DF2, so their agreement shows little. RPBE has no dispersion, so it binds large fragments too weakly, to the slab and to each other. A star marks what is adsorbed. Energies are electronic, with no zero-point energy unless they say so. PET-MAD ran with D3 dispersion. The slab is Mo24Si60, with its lowest 48 atoms held, in a cell of 1.24 nm² by 25 Å, with a dipole correction. Its k-mesh is 2×2 shifted for structures and 3×3 for energies, which are extrapolated from a Gaussian smearing of 0.2 eV. Each energy had a search for lower electronic states. rev-vdW-DF2's also tested for a magnet, and the other methods have spin only where it found one. In a bond or a structure the slab's atoms are marked (s) and the layer's (l), and z is from the slab's highest atom under the layer alone. Atoms count as bonded within 1.22 times the sum of their covalent radii plus 0.1 Å, and hollows of different stacking aren't told apart. Wavenumbers are with the slab held still, so by the reduced mass the stretch of a bond to one of its atoms is too low, by up to about half where that atom is much the lighter. The layer is held still too, so the stretch of a heavy atom's bond to one of its light atoms can be several times too low. The layer's copies are spectators, and whatever the equation names is added to them. Every structure has that same count, which stay whole on the slab but are arranged anew, and its energy is taken against the layer alone, as its own search arranged it, which needn't be the lowest way. What is added can squeeze the spectators into the rest of a small cell, which can cost more than on a wide face at this coverage. Only a metal atom that is added, bare or in a complex, may bond to spectators, and not if one of its ligands is their like. Any other bond to one counts as another species, and so as another step. Whether such a layer would form, or last at a process's temperature, isn't tested here.", "the_layer_alone_in_rev-vdW-DF2": {"copies_by_their_bonds": {"C to 1 Si": 7, "C to 1 Mo and 1 Si; H to 1 Mo": 1}, "it_rebuilds_the_face": "It moves atoms of the slab by up to about 1.2 Å."}, "known_errors": ["Against 9 binding energies of H, O and small molecules on Ru, Rh and Ir, derived from measurements, the mean absolute error was 0.33 eV (29% of the mean size) in rev-vdW-DF2, 0.49 (43%) in r²SCAN+rVV10, 0.33 (29%) in optB88-vdW and 0.29 (25%) in RPBE. In rev-vdW-DF2, all of them were too strong. RPBE's error is mostly that of NH₃ and two alkanes, which it binds too weakly or not at all. In rev-vdW-DF2, 7 differences between them of over 0.2 eV (0.61 on average) were 25% off, and 100% had the right sign. So rev-vdW-DF2 missed our pass mark (0.2 eV and 25%, with differences under 50% off and 85% right in sign). Trends between faces are barely tested. No measured case had a halogen, a precursor or a large ligand, or was on Mo or a compound.", "That check is of clean faces. Among spectators only two values were checked, water's binding among O on Ru and CO's barrier to burning among O on Rh (with 0.44 of a layer, against the measured 0.5), and the mean absolute error was 0.18 eV (20% of the mean size) in rev-vdW-DF2, 0.33 (37%) in r²SCAN+rVV10, 0.18 (21%) in optB88-vdW and 0.27 (30%) in RPBE. These are too few for a pass.", "A lower arrangement may exist. A fragment that is no step's reactant has seldom had such a start.", "Of 161 random states and tops on covered faces, a search twice as long from another seed found one lower by over 0.1 eV for 29 (18%), by 1.12 eV at most, and only a higher one for 25. It found one for 1 of the 2 that had none.", "In 14 random cases with no spin in the narrower cells, VASP's r²SCAN+rVV10 gave the saddles' heights over their two ends within 0.008 eV of this program's on average (1.0% of their mean size), and 0.04 eV at worst."], "search": "The learned potential PET-MAD relaxed 124 starts, and then 64 changes to the lowest. Some were set aside, as a spectator rose out of contact with the slab (10 starts); a spectator broke up (3 starts); one of the slab's atoms left its site (2 starts). Another learned potential relaxed the lowest again. DFT relaxed 5 of the proposed structures.", "reaction": "0.5 H2(g) → H*", "its_energy_eV": {"covered": {"rev-vdW-DF2": -0.39, "r²SCAN+rVV10": -0.47, "optB88-vdW": -0.35, "RPBE": -0.24, "range": "0.23 eV, 63% of their mean size (0.12 eV without RPBE)", "signs": "agree"}, "clean": {"rev-vdW-DF2": -0.52, "r²SCAN+rVV10": -0.62, "optB88-vdW": -0.54, "RPBE": -0.47}}, "rise_from_the_clean_face_eV": {"rev-vdW-DF2": 0.13, "r²SCAN+rVV10": 0.15, "optB88-vdW": 0.18, "RPBE": 0.23, "range": "0.10 eV, 58% of their mean size (0.05 eV without RPBE)", "signs": "agree"}, "in_rev-vdW-DF2": {"bonded": "H to 1 Mo", "bonded_on_the_clean_face": "H to 1 Si", "bonds_to_the_slab_Å": {"H1–Mo(s)": [1.74]}, "bader_charge_e": -0.32, "work_function_eV": {"the_layer_alone": 4.03, "with_it": 4.0}, "wavenumbers_cm-1": "405 501 1786", "to_the_nearest_spectators_Å": ["H1–H(l) 2.42", "H1–C(l) 2.58", "H1–H(l) 2.90"], "structure_Å": "H1 0.00 0.00 0.26; Mo(s) 0.37 0.08 -1.44; H(l) 1.47 -0.82 2.00; C(l) -1.51 -1.51 1.71; H(l) 1.73 1.30 2.20"}, "doubts": ["Some of these results are doubtful; see the notes after them."], "notes_on_the_results": {"doubts": ["H*, with the layer, moves an atom of the slab by about 1.35 Å, so it doesn't simply lie on the face as that was cut.", "In rev-vdW-DF2 2 of 5 starts of H* didn't stay as they were. The lowest of those moved an atom of the surface by 1.9 Å, 0.02 eV below the given state, which may be short-lived."]}, "run_times": ["a search for a fragment's layers with the learned potential PET-MAD (156 atoms): 6,639 s on 16 vCPUs (AMD EPYC).", "anneals by molecular dynamics, and relaxations with a learned potential, and not DFT (116 atoms): 93 s on one shared H100.", "relaxations with a learned potential, and not DFT, 2 runs (116 to 117 atoms): 1 to 3 s each on one shared H100.", "rev-vdW-DF2 relaxation of a slab in our DFT code, 9 runs (116 to 117 atoms): 117 to 358 s each on 16 vCPUs (AMD EPYC, Intel Xeon).", "rev-vdW-DF2 single point on a slab in our DFT code, with a search for lower electronic states, 3 runs (116 to 117 atoms): 53 to 319 s each on 16 vCPUs (AMD EPYC, Intel Xeon).", "a search for a fragment's poses with the learned potential PET-MAD (85 atoms): 53 s on 16 vCPUs (AMD EPYC).", "a search for a fragment's poses among spectators with the learned potential PET-MAD (117 atoms): 1,039 s on 16 vCPUs (Intel Xeon).", "r²SCAN+rVV10 single point on a slab in our DFT code, with a search for lower electronic states, 2 runs (116 to 117 atoms): 146 to 234 s each on 16 vCPUs (AMD EPYC, Intel Xeon).", "optB88-vdW single point on a slab in our DFT code, with a search for lower electronic states, 2 runs (116 to 117 atoms): 69 to 250 s each on 16 vCPUs (AMD EPYC, Intel Xeon).", "RPBE single point on a slab in our DFT code, with a search for lower electronic states, 2 runs (116 to 117 atoms): 39 to 212 s each on 16 vCPUs (AMD EPYC, Intel Xeon).", "rev-vdW-DF2 force constants of an adsorbate by finite differences in our DFT code (117 atoms): 61 s on 16 vCPUs (AMD EPYC)."]}